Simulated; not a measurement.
{"formula": "Mg2GaPN4", "space_group": "Pmn2_1", "property": "lattice thermal conductivity", "of": {"temperature_K": 300}, "method": {"name": "the phonons' Boltzmann equation with three-phonon, four-phonon and isotope scattering, and wave-like tunnelling between branches, on forces from r²SCAN", "program": "The DFT code, phono3py 4.13 and FourPhonon 1.3, with our own scripts for the force constants", "known_error": "In our test of r²SCAN near 300 K on 44 crystals that are bonded in three dimensions, it lay typically 13% above single crystals' measured values and 50% above polycrystals', and one in ten was off by a factor of 2."}, "notes": ["The crystal is taken as perfectly ordered, and any mixing of its elements on one kind of site, as in a solid solution, would usually lower the conductivity, and greatly if their masses differ widely.", "The conductivity is a mean over directions, for the perfect lattice as it is at 0 K, whether or not that survives to this temperature.", "The force constants were fitted to the forces in 86 randomly displaced supercells, with Born charges found by perturbation theory with r²SCAN.", "The strongest bonds set the cubic forces' share, which says little of a loosely held atom.", "The carriers' medians are weighted by the heat that each mode carries, and that of the free path needn't be the product of the other two. These medians follow whichever modes still carry the heat, so more scattering can raise them.", "Branches are counted from the lowest at each wavevector.", "The phonons' mesh has 441 wavevectors, and a listed mode's share of the heat is that of all its equivalent wavevectors together. The modes nearest Γ also stand for the longer waves that the mesh misses, so their shares, and those of the lowest frequencies, depend on the mesh.", "The grains' walls are taken to scatter every phonon. The values by axis within one grain have the bulk crystal's tunnelling.", "An element's sites are numbered in the order in which the structure lists them.", "Wavevectors q are in the reciprocal axes of the conventional cell.", "The remaining notes are on the crystal's structure and ground state.", "The gap in r²SCAN is typically 20 to 30% too narrow, by our tests."], "values": {"conductivity_W_per_m_K": 43, "conductivity_by_axis_W_per_m_K": {"a": 47, "b": 33, "c": 50}, "isotopically_pure_conductivity_W_per_m_K": 45, "conductivity_in_100_nm_grains_W_per_m_K": 16, "conductivity_by_axis_within_one_100_nm_grain_W_per_m_K": {"a": 19, "b": 11, "c": 17}, "frequency_below_which_heat_is_carried_in_100_nm_grains_cm-1": {"50%": 133, "90%": 309}, "percent_of_heat_by_the_lowest_three_branches_in_100_nm_grains": 67, "lattice_thermal_diffusivity_mm2_per_s": 18, "isochoric_heat_capacity_MJ_per_m3_K": 2.43, "heat_carriers": {"median_free_path_nm": 220, "median_speed_km_per_s": 4.7, "median_lifetime_ps": 40, "percent_of_heat_capacity_that_carries_half_the_heat": 0.74}, "frequency_below_which_heat_is_carried_cm-1": {"50%": 89, "90%": 189}, "percent_of_heat_by_frequency_cm-1": {"0 to 50": 20, "50 to 100": 40, "100 to 150": 25, "150 to 200": 5, "200 to 250": 3, "250 to 300": 3, "over 300": 4}, "percent_of_heat_by_branch": {"1": 33, "2": 32, "3": 22, "4": 2, "5": 1, "6": 1, "7 to 48": 10}, "modes_that_carry_the_most_heat": [{"branch": 2, "at": "q = (0, 0, 1/9)", "equivalent_wavevectors": 2, "frequency_cm-1": 37, "speed_km_per_s": 5.0, "lifetime_ps": 380, "percent_of_heat": 3.9}, {"branch": 2, "at": "q = (0, 1/7, 0)", "equivalent_wavevectors": 2, "frequency_cm-1": 43, "speed_km_per_s": 5.0, "lifetime_ps": 280, "percent_of_heat": 3.5}, {"branch": 1, "at": "q = (0, 0, 1/9)", "equivalent_wavevectors": 2, "frequency_cm-1": 33, "speed_km_per_s": 4.5, "lifetime_ps": 340, "percent_of_heat": 2.9}, {"branch": 3, "at": "q = (0, 0, 1/9)", "equivalent_wavevectors": 2, "frequency_cm-1": 68, "speed_km_per_s": 9.2, "lifetime_ps": 78, "percent_of_heat": 2.7}, {"branch": 1, "at": "q = (1/7, 0, 1/9)", "equivalent_wavevectors": 4, "frequency_cm-1": 49, "speed_km_per_s": 4.9, "lifetime_ps": 150, "percent_of_heat": 2.6}, {"branch": 3, "at": "q = (0, 1/7, 1/9)", "equivalent_wavevectors": 4, "frequency_cm-1": 97, "speed_km_per_s": 8.2, "lifetime_ps": 45, "percent_of_heat": 2.4}, {"branch": 2, "at": "q = (1/7, 0, 0)", "equivalent_wavevectors": 2, "frequency_cm-1": 36, "speed_km_per_s": 4.7, "lifetime_ps": 240, "percent_of_heat": 2.4}, {"branch": 2, "at": "q = (1/7, 1/7, 1/9)", "equivalent_wavevectors": 8, "frequency_cm-1": 71, "speed_km_per_s": 5.2, "lifetime_ps": 60, "percent_of_heat": 2.3}], "heat_capacity_weighted_anharmonic_linewidth_percent_of_frequency": 0.56, "cubic_forces_at_classical_thermal_displacements_percent_of_harmonic": 13, "four_phonon_percent_of_heat_carrying_phonons_scattering": 2, "tunnelling_percent_of_conductivity": 0}, "structure": {"cell": {"a": 6.144, "b": 5.633, "c": 5.075}, "sites": [["Mg", "4b", 0.2479, 0.171, 0], ["Ga", "2a", 0, 0.3542, 0.4933], ["P", "2a", 0, 0.6644, 0.9904], ["N", "2a", 0, 0.3924, 0.1112], ["N", "2a", 0, 0.6553, 0.667], ["N", "4b", 0.2226, 0.8126, 0.089]], "relaxed_in": "r²SCAN", "starting_structure": "a calculated one from the Alexandria database"}, "ground_state": {"method": "r²SCAN", "program": "dft", "energy_above_hull_meV_per_atom": 34, "magnetic_order": "none"}, "notes_on_the_results": {"notes": ["The conductivity would be 2% higher without four-phonon scattering, and unchanged in the relaxation-time approximation.", "Our own correction for the longest sound waves, which phono3py's mesh samples poorly, gives 17% of the conductivity.", "By the fitted force constants, the lowest optical mode at Γ is 156 cm⁻¹, moving the atoms mostly along a, with 73% of its kinetic energy on Ga and 14% on N (13% on N3); and the lowest mode of the waves that double the cell, at q = (0, 1/2, 0), is 75 cm⁻¹, moving the atoms mostly along a, with 41% of its kinetic energy on Ga, 25% on N (14% on N3), 18% on Mg and 15% on P.", "A separate calculation of its harmonic spectrum, by frozen waves, found no imaginary mode at its own wavevectors."]}, "run_times": {"this_property": ["Drawing of randomly displaced supercells: 2 s on 4 vCPUs (AMD EPYC).", "r²SCAN single point, 64 runs: from 7 s (64 atoms, 6 k-points) to 20 s (80 atoms, 2×2×2 k-mesh) on 16 vCPUs (AMD EPYC), summing to 13 min.", "r²SCAN single point, 26 runs: from 12 s (64 atoms, 3 k-points) to 25 s (48 atoms, 2×2×2 k-mesh) on 4 vCPUs (AMD EPYC), summing to 8.2 min.", "r²SCAN DFPT permittivity and Born charges with their ground state (16 atoms, 54 k-points, further k-points of its own for the field's response): 17 s on 16 vCPUs (AMD EPYC).", "phono3py and FourPhonon, phonon Boltzmann transport with three-phonon scattering and randomly sampled four-phonon processes, after a fit of force constants to given forces (16 atoms, 441 three-phonon q-points): 3.6 min on 16 vCPUs (AMD EPYC).", "Together these used 4.9 vCPU-hours."]}}